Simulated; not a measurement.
{"formula": "CdS", "space_group": "Fm-3m", "property": "point defect", "of": {"defect": "S on Cd's site"}, "method": {"name": "r²SCAN supercell at one k-point, searched from several starting structures in PBEsol, corrected for its size, and set against HSE06's band edges", "program": "VASP 6.6.1, with our DFT code for the band edges and the permittivity, and pydefect 0.10.1 for the correction"}, "notes": ["Charges from +4 to +2 were calculated, in a supercell of 54 atoms whose images lie 11.6 Å apart. There, at one mean-value k-point, away from Γ, VASP relaxed nine defect structures with PBEsol, and then, with r²SCAN, the best at each charge that the defect held. A relaxation stops, often at its first step in the second functional, once it is predicted to gain under 4 meV more in the first or 8 meV in the second, and that gain is counted. One that runs out of steps may have up to 50 meV left. The size correction (after Kumagai and Oba) uses a static permittivity of 29.", "Only the nearest neighbours are listed, so longer bonds may be left out.", "The remaining notes are on the crystal's structure and ground state.", "A real form can lie above another if it is made at high pressure or temperature. DFT can also misrank two forms, as r²SCAN puts rutile above anatase, and hcp Co above bcc."], "caution": "Some of these results are doubtful; see the notes after them.", "structure": {"cell": {"a": 5.453}, "sites": [["Cd", "4a", 0, 0, 0], ["S", "4b", 0.5, 0.5, 0.5]], "relaxed_in": "r²SCAN", "starting_structure": "a calculated one from the Materials Project"}, "values": {"host_band_gap_eV": 1.24, "stable_charges": [2, 1], "further_charges_may_be_stable": true, "transition_levels": [{"charges": "+2/+1", "above_valence_band_eV": null, "below_conduction_band_eV": null}], "formation_energy_with_fermi_level_at_valence_band_top_eV": {"+2": -0.13, "+1": null}, "formation_energy_with_fermi_level_in_mid_gap_eV": 1.11, "growth_for_these_energies": {"favours_the_defect": "most", "chemical_potentials_from_elements_at_0_K_eV": {"S": -0.01, "Cd": -1.45}, "in_equilibrium_with": ["solid CdS₂ from the Materials Project"]}, "opposite_growth": {"chemical_potentials_from_elements_at_0_K_eV": {"S": -1.46, "Cd": 0.0}, "in_equilibrium_with": ["elemental Cd"], "adds_to_formation_energy_eV": 2.9}}, "ground_state": {"method": "r²SCAN", "program": "our DFT code", "energy_above_hull_meV_per_atom": 80, "magnetic_order": "none"}, "notes_on_the_results": {"notes": ["Aligned by the mean electrostatic potential, HSE06's valence-band top lies 0.37 eV below r²SCAN's, and its conduction-band bottom 0.14 eV above r²SCAN's, whose gap is 0.72 eV with the supercell's settings. Unless it is said below, a deep level stays put while those edges move, so its depth changes by that edge's shift.", "The level (+2/+1) isn't settled: at a charge of +1, not every starting structure settled in the search for a distortion that traps its electron. It isn't known whether the defect can turn negative.", "At a charge of +2, it has 3 S at 2.09 to 2.12 Å, where Cd had 6 S at 2.73 Å (of which 3 S are now 3.16 Å away), and lies 0.5 Å off the site.", "These further numbers aren't settled. With a calculated band mass of 0.23 free-electron masses, a hydrogen-like model would bind the electron at a charge of +1 by roughly 0.015 eV.", "Whether a charge more negative than +1 is stable isn't known, since that turns on an energy that this method can't give.", "These numbers aren't settled, and are only for information. With the Fermi level at the valence-band top, the formation energy came out at 1.09 eV or less at a charge of +1 and 2.32 eV or less at 0. A bound isn't a run's energy, but that of the next charge with a weakly bound carrier added.", "With the Fermi level less than 0.07 eV above the valence-band top its energy is below zero, so it would form until it had pushed the Fermi level back.", "The remaining notes are on the crystal's structure and ground state.", "The crystal lies 80 meV per atom above another structure of this formula, a measured one (COD 1011054) in space group P6_3mc.", "At its size, the gap in r²SCAN is typically 20 to 40% too narrow, by our tests, and can be under half the real one."], "on_the_method": {"known_error": "This sort of defect wasn't checked systematically, but donors' levels deeper than 0.1 eV were 0.4 eV from measured ones on average, and anion vacancies' 0.6 eV; formation energies were 0.5 eV off for Schottky and Frenkel pairs, nearly all in halides, and a like calculation of neutral oxygen vacancies was 0.8 eV off."}}, "run_times": {"this_property": ["Our DFT code, r²SCAN single point (2 atoms, 6×6×6 k-mesh): 4 s on 4 vCPUs (Intel Xeon Platinum 8259CL).", "Our DFT code, HSE06 single point with band energies (2 atoms, 7×7×7 k-mesh, bands at 3 k-points): 32 s on 16 vCPUs (AMD EPYC).", "Our DFT code, r²SCAN single point with band energies (2 atoms, 432 k-points, bands at 4 k-points): 4 s on 4 vCPUs (AMD EPYC).", "Our DFT code, r²SCAN DFPT Γ-point phonons, permittivity and Born charges with their ground state (2 atoms, 7×7×7 k-mesh, further k-points of its own for the field's response): 11 s on 4 vCPUs (AMD EPYC).", "pydefect, finite-size charge corrections, 10 runs: 2 to 3 s each on 4 vCPUs (AMD EPYC), summing to 23 s.", "Its runs, timed or not, include those on the perfect crystal, and any on an element, but not those behind its hull of competing phases."]}}